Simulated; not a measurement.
{"step": "NiCp2* → Ni(cyclo[CCHCHCHCH])(Cp)* + H*", "covered_by": "Si*, 4 in the cell, or 2.6 a nm²", "abbreviations": {"Cp": "cyclopentadienyl, C5H5"}, "face": "NiSi(111)", "about": "Part of a network of reactions for the thermal atomic layer deposition of NiSi on itself. The slab was cut from the crystal at rev-vdW-DF2's lattice (a = 5.156, b = 3.364, c = 5.600 Å), and is 8.2 Å thick, with its lowest 57% of atoms held and Ni and Si outermost. In rev-vdW-DF2 it had the lowest surface energy, by only 1 to 3%, of 39 endings of 9 low-index faces that aren't polar, each in its smallest cell, at chemical potentials midway between those of the film's equilibria with its two neighbouring solids. In rev-vdW-DF2's tests of this slab with Cl, CO and an adatom, a finer k-mesh than the energies' moved an energy of adsorption by up to 0.01 eV (0.8%), a wider cell (where the site was the same) by 0.009 eV (0.7%), and more held layers by 0.03 eV (2.3%), where the percentages are of those energies' mean size.", "method": "Plane-wave PAW DFT in our DFT code. rev-vdW-DF2 made the structures and vibrations, from starts that learned potentials proposed, and r²SCAN+rVV10, optB88-vdW and RPBE are single points on those structures. optB88-vdW is close kin to rev-vdW-DF2, so their agreement shows little. RPBE has no dispersion, so it binds large fragments too weakly, to the slab and to each other. A star marks what is adsorbed. Energies are electronic, with no zero-point energy unless they say so. PET-MAD ran with D3 dispersion. The slab is Ni56Si64, with its lowest 68 atoms held, in a cell of 1.54 nm² by 30 Å, with a dipole correction. Its k-mesh is 2×2 shifted for structures and 3×3 shifted for energies, which are extrapolated from a Gaussian smearing of 0.2 eV. Each energy had a search for lower electronic states. rev-vdW-DF2's also tested for a magnet, and the other methods have spin only where it found one. In a bond or a structure the slab's atoms are marked (s) and the layer's (l), and z is from the slab's highest atom under the layer alone. Atoms count as bonded within 1.22 times the sum of their covalent radii plus 0.1 Å, and hollows of different stacking aren't told apart. Wavenumbers are with the slab held still, so by the reduced mass the stretch of a bond to one of its atoms is too low, by up to about half where that atom is much the lighter. The layer is held still too, so the stretch of a heavy atom's bond to one of its light atoms can be several times too low. The layer serves as the surface. Its atoms stay near their places in the lowest arrangement found in which all touch the slab, and none of the slab's moves by over about 1.8 Å. Each energy is taken against that layer alone. Whatever the equation names is added to the whole layer. Whether such a layer would form, or last at a process's temperature, isn't tested here. Each reactant and product is at its lowest found, in a cell of its own with the whole layer. But NiCp2* was sought by landing the free molecule, so a lower form may lie behind a barrier. A path may pass through such a form, and the values still count from the given one.", "the_layer_alone_in_rev-vdW-DF2": {"copies_by_their_bonds": {"Si to 2 Ni and 3 Si": 4}}, "search": "The learned potential PET-MAD began 18 scans and 40 guesses with the bonds half made, and refined the lowest. DFT tried 2 of its lowest paths, and a lower one may exist. Moves between sites are taken to be faster than the step.", "known_errors": ["Against 15 barriers of small molecules on Ru, Rh, Ir and NiAl, derived from measurements (three are those of functionals that match molecular beams, one of them RPBE), the mean absolute error was 0.41 eV (46% of the mean size) in rev-vdW-DF2, 0.50 (55%) in r²SCAN+rVV10, 0.35 (39%) in optB88-vdW and 0.16 (18%) in RPBE. On average rev-vdW-DF2 put the 7 from the gas 0.56 eV (77%) too low, the 5 splittings on the surface 0.29 eV (31%) too low and the 3 recombinations 0.28 eV (22%) too high. In rev-vdW-DF2, 29 differences between them of over 0.2 eV (0.87 on average) were 58% off, and 86% had the right sign. So rev-vdW-DF2 missed our pass mark (0.2 eV and 25%, with differences under 50% off and 85% right in sign). RPBE met it. Trends between faces are barely tested. No measured case had a halogen, a precursor or a large ligand, or was on Mo or a silicide.", "In all 26 whole reactions that were checked against tabulated enthalpies (of metal halides, carbonyls and RuO₄), all four methods put the way from the gaseous precursor to the film too far uphill, by a mean 1.6 to 1.9 eV a molecule (47% to 57% of the mean size). Their spread doesn't show this error, and how it's shared among the steps is unknown.", "That check is of clean faces. Among spectators only two values were checked, water's binding among O on Ru and CO's barrier to burning among O on Rh (with 0.44 of a layer, against the measured 0.5), and the mean absolute error was 0.18 eV (20% of the mean size) in rev-vdW-DF2, 0.33 (37%) in r²SCAN+rVV10, 0.18 (21%) in optB88-vdW and 0.27 (30%) in RPBE. These are too few for a pass.", "A lower arrangement may exist. A fragment that is no step's reactant has seldom had such a start.", "Of 161 random states and tops on covered faces, a search twice as long from another seed found one lower by over 0.1 eV for 29 (18%), by 1.12 eV at most, and only a higher one for 25. It found one for 1 of the 2 that had none.", "In 14 random cases with no spin in the narrower cells, VASP's r²SCAN+rVV10 gave the saddles' heights over their two ends within 0.008 eV of this program's on average (1.0% of their mean size), and 0.04 eV at worst."], "outcome": "The top is a saddle that was converged on DFT's forces, with a negative curvature along its mode. DFT relaxations from its two sides gave the structures before and after it. Those could stop at 0.05 eV/Å, so either may be a shelf and no true minimum.", "top_above_the_reactants_eV": {"covered": {"rev-vdW-DF2": 1.19, "r²SCAN+rVV10": 1.13, "optB88-vdW": 1.13, "RPBE": 1.17, "range": "0.06 eV, 5% of their mean size (0.06 eV without RPBE)"}, "clean": {"rev-vdW-DF2": 0.97, "r²SCAN+rVV10": 0.92, "optB88-vdW": 0.99, "RPBE": 1.13}}, "top_above_the_free_molecule_eV": {"covered": {"rev-vdW-DF2": -0.44, "r²SCAN+rVV10": -0.36, "optB88-vdW": -0.48, "RPBE": 0.73, "range": "1.21 eV, 241% of their mean size (0.12 eV without RPBE)", "signs": "differ, but only by RPBE's"}, "clean": {"rev-vdW-DF2": -0.93, "r²SCAN+rVV10": -0.85, "optB88-vdW": -0.92, "RPBE": 0.46}}, "rise_of_the_top_from_the_clean_face_eV": {"rev-vdW-DF2": 0.49, "r²SCAN+rVV10": 0.49, "optB88-vdW": 0.43, "RPBE": 0.27, "range": "0.22 eV, 52% of their mean size (0.06 eV without RPBE)", "signs": "agree"}, "rates": {"about": "By transition-state theory, at kT/h over the highest in free energy of the top and the two sides, with no tunnelling, diffusion or count of equivalent paths. Where two fragments meet, a constant is per site, and is to be multiplied by both coverages. The adsorbate's atoms vibrate harmonically on a rigid slab, with imaginary modes and those under 50 cm⁻¹ raised to that, which understates the entropy of what is loosely bound. They leave out the layer's own vibrations and the entropy of its arrangements. The products apart have no energy here, so no rise to them is counted.", "°C": [200, 300, 400], "forward": {"rev-vdW-DF2_zero_point_change_to_the_top_eV": -0.21, "rev-vdW-DF2_prefactor_over_the_top_at_300_°C_per_s": "3.4e+13", "log10_rate_constant_per_s": {"rev-vdW-DF2": [2.9, 4.9, 6.3], "r²SCAN+rVV10": [3.5, 5.4, 6.7], "optB88-vdW": [3.6, 5.5, 6.8], "RPBE": [3.1, 5.0, 6.4], "range": [0.7, 0.6, 0.5], "range_without_RPBE": [0.7, 0.6, 0.5]}}, "from_the_gas": {"about": "Of an ideal gas that is trapped at every collision, and then either leaves or takes this step, on 15 sites a nm².", "collisions_per_site_and_s_at_10_Pa": [5900.0, 5300.0, 4900.0], "log10_chance_per_collision": {"rev-vdW-DF2": [-0.1, -0.4, -0.9], "r²SCAN+rVV10": [-0.4, -1.0, -1.4], "optB88-vdW": [0.0, -0.2, -0.6], "RPBE": [-11.8, -10.5, -9.6], "range": [11.8, 10.3, 9.0], "range_without_RPBE": [0.4, 0.8, 0.8]}}}, "in_rev-vdW-DF2": {"apart": {"NiCp2*": "C to 1 Si (×2)"}, "along_the_path": {"before": {"eV_against_the_top_on_the_structures_mesh": -0.58, "parting_C14–H15_Å": 1.12, "bonded": "C to 1 Si"}, "top": {"eV_against_the_top_on_the_structures_mesh": 0.0, "parting_C14–H15_Å": 1.59, "bonded": "C to 1 Si; H to 1 Si"}, "after": {"eV_against_the_top_on_the_structures_mesh": -0.52, "parting_C14–H15_Å": 2.97, "bonded": "C to 1 Si; H to 1 Si"}}, "at_the_top": {"bonds_to_the_slab_Å": {"C14–Si(l)": [1.9], "H15–Si(s)": [1.7]}, "own_bonds_Å": {"Ni1–C2": 2.15, "Ni1–C4": 2.12, "C2–C4": 1.43, "Ni1–C6": 2.12, "C4–C6": 1.43, "Ni1–C8": 2.14, "C6–C8": 1.43, "Ni1–C10": 2.17, "C2–C10": 1.43, "C8–C10": 1.43, "Ni1–C12": 2.16, "C12–C14": 1.46, "Ni1–C16": 2.15, "C14–C16": 1.46, "Ni1–C18": 2.06, "C16–C18": 1.41, "Ni1–C20": 2.07, "C12–C20": 1.42, "C18–C20": 1.44}, "bader_charge_e": -0.67, "bader_charges_e": {"Ni1": 0.66, "C2": -0.1, "C4": -0.11, "C6": -0.11, "C8": -0.1, "C10": -0.1, "C12": -0.1, "C14": -0.67, "C16": -0.1, "C18": -0.1, "C20": -0.1}, "work_function_eV": {"the_layer_alone": 4.86, "with_it": 3.81}, "moment_of_the_cell_μB": 0.99, "wavenumbers_cm-1": "921i 33 49 52 63 71 120 133 204 232 235 251 258 272 351 405 510 528 575 595 760 769 786 791 793 795 797 810 820 825 862 870 882 887 993 996 998 1026 1028 1032 1034 1097 1110 1115 1133 1245 1251 1303 1311 1330 1382 1393 1405 1412 3112 3112 3119 3122 3131 3134 3142 3143 3153", "structure_Å": "Ni1 0.00 0.00 3.98; C2 -1.55 1.26 4.77; H3 -1.41 2.31 5.00; C4 -1.94 0.72 3.51; H5 -2.16 1.29 2.60; C6 -1.97 -0.70 3.62; H7 -2.23 -1.40 2.83; C8 -1.60 -1.04 4.96; H9 -1.51 -2.05 5.36; C10 -1.34 0.17 5.67; H11 -1.02 0.25 6.71; C12 1.50 0.97 2.77; H13 1.38 1.94 2.27; C14 1.40 -0.32 2.10; H15 2.76 -0.45 1.30; C16 1.53 -1.29 3.19; H17 1.42 -2.37 3.06; C18 1.92 -0.63 4.37; H19 2.19 -1.11 5.31; C20 1.91 0.78 4.11; H21 2.15 1.57 4.82; Si(l) 0.38 -0.71 0.53; Si(s) 3.68 -0.71 -0.10"}}, "notes": ["NiCp2* is taken as it lands from the gas, with no full bond from its Ni to the slab. A form with one may be much lower, and may be the one in which it lands on another face."], "run_times": ["a search for a fragment's layers with the learned potential PET-MAD (148 atoms): 4,664 s on 16 vCPUs (AMD EPYC).", "anneals by molecular dynamics, and relaxations with a learned potential, and not DFT (124 atoms): 151 s on one shared H100.", "relaxations with a learned potential, and not DFT (124 atoms): 2 s on one shared H100.", "rev-vdW-DF2 relaxation of a slab in our DFT code, 2 runs (124 atoms): 128 to 141 s each on 16 vCPUs (AMD EPYC).", "rev-vdW-DF2 single point on a slab in our DFT code, with a search for lower electronic states, 3 runs (124 atoms): 108 to 1,110 s each on 16 vCPUs (AMD EPYC, Intel Xeon).", "a search for a fragment's poses with the learned potential PET-MAD (145 atoms): 2,166 s on 16 vCPUs (Intel Xeon).", "a search for a step's saddles with the learned potential PET-MAD (145 atoms): 1,840 s on 16 vCPUs (Intel Xeon).", "rev-vdW-DF2 search for a saddle and its ends in our DFT code, with the learned potential PET-MAD choosing the steps (145 atoms): 3,119 s on 16 vCPUs (AMD EPYC).", "r²SCAN+rVV10 single point on a slab in our DFT code, with a search for lower electronic states (124 atoms): 975 s on 16 vCPUs (Intel Xeon).", "optB88-vdW single point on a slab in our DFT code, with a search for lower electronic states (124 atoms): 136 s on 16 vCPUs (AMD EPYC).", "RPBE single point on a slab in our DFT code, with a search for lower electronic states (124 atoms): 50 s on 16 vCPUs (AMD EPYC).", "rev-vdW-DF2 single point on a slab in our DFT code, with a search for lower electronic states (145 atoms): 1,848 s on 32 vCPUs (Intel Xeon).", "r²SCAN+rVV10 single point on a slab in our DFT code, with a search for lower electronic states (145 atoms): 2,387 s on 32 vCPUs (Intel Xeon).", "optB88-vdW single point on a slab in our DFT code, with a search for lower electronic states (145 atoms): 270 s on 32 vCPUs (AMD EPYC).", "RPBE single point on a slab in our DFT code, with a search for lower electronic states (145 atoms): 750 s on 32 vCPUs (Intel Xeon).", "rev-vdW-DF2 force constants of an adsorbate by finite differences in our DFT code, 4 runs (145 atoms): 1,469 to 3,969 s each on 16 vCPUs (AMD EPYC, Intel Xeon)."]}